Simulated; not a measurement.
{"formula": "Dy2Si2O7", "space_group": "P-1", "property": "Bader charges", "method": {"name": "r²SCAN, with Bader's analysis of the density", "program": "our DFT code", "known_error": "In our tests on ten compounds of lanthanides with 4f in the core, our DFT code's charge on the lanthanide was 0.03 to 0.08 e higher than VASP's, and no other element's differed by more."}, "notes": ["Sites are numbered by element in the order of the structure's list, and are given only where an element's atoms differ by 0.05 e or more.", "A Bader charge is not an oxidation state: in a salt it's usually smaller, and in an alloy it also counts how the atoms share the space.", "Our own script averages the atoms' charges, and gives any maximum of the density on a bond between two like atoms of a non-metal or metalloid to those atoms.", "The remaining notes are on the crystal's structure and ground state.", "Dy is calculated as trivalent, with its 4f electrons held in the core, so their moment and levels are left out. Its PAW file is pslibrary's, regenerated with an added f projector that was set by agreement with VASP.", "The gap in r²SCAN is usually too narrow, but the 4f levels that are left out, above all Pr's and Tb's, can really lie inside a wide gap, and make the real one narrower still."], "values": {"mean_charges_e": {"Dy": 2.28, "Si": 3.31, "O": -1.6}, "charges_of_unlike_sites_e": {"O1": -1.58, "O2": -1.57, "O3": -1.59, "O4": -1.59, "O5": -1.58, "O6": -1.59, "O7": -1.59, "O8": -1.7, "O9": -1.6, "O10": -1.58, "O11": -1.57, "O12": -1.59, "O13": -1.68, "O14": -1.59}, "mean_basin_volumes_Å3": {"Dy": 13.2, "Si": 2.8, "O": 14.1}}, "structure": {"cell": {"a": 6.6, "b": 6.626, "c": 12.009, "alpha": 94.34, "beta": 89.02, "gamma": 88.16}, "sites": [["Dy", "2i", 0.0503, 0.1735, 0.3846], ["Dy", "2i", 0.1167, 0.4097, 0.1415], ["Dy", "2i", 0.325, 0.6731, 0.3908], ["Dy", "2i", 0.3706, 0.2808, 0.8672], ["Si", "2i", 0.1434, 0.8742, 0.1191], ["Si", "2i", 0.1557, 0.3505, 0.6157], ["Si", "2i", 0.3773, 0.7746, 0.9048], ["Si", "2i", 0.4886, 0.8341, 0.6747], ["O", "2i", -0.0012, 0.8347, 0.4181], ["O", "2i", 0.0018, 0.5123, 0.6856], ["O", "2i", 0.0379, 0.2715, 0.9254], ["O", "2i", 0.0731, 0.0831, 0.1878], ["O", "2i", 0.2271, 0.5952, 0.8762], ["O", "2i", 0.2303, 0.4153, 0.4954], ["O", "2i", 0.2868, 0.7188, 0.1869], ["O", "2i", 0.2872, 0.9259, 0.0105], ["O", "2i", 0.3007, 0.7922, 0.5937], ["O", "2i", 0.3501, 0.2896, 0.6857], ["O", "2i", 0.3548, 0.0115, 0.3744], ["O", "2i", 0.3798, 0.3614, 0.2883], ["O", "2i", 0.4012, 0.9314, 0.8049], ["O", "2i", 0.4148, 0.3284, 0.0536]], "relaxed_in": "r²SCAN", "starting_structure": "a measured one from the Crystallography Open Database"}, "ground_state": {"method": "r²SCAN", "program": "our DFT code", "energy_above_hull_meV_per_atom": 0, "magnetic_order_without_4f_moments": "none"}, "run_times": {"this_property": ["Our DFT code, r²SCAN single point with Bader charges (44 atoms, 90 k-points): 66 s on 16 vCPUs (AMD EPYC)."]}}